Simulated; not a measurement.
{"formula": "KNiF3", "space_group": "Pm-3m", "property": "the elastic constants, and the bulk, shear and Young's moduli", "method": {"name": "small strains, starting from the crystal as relaxed in r²SCAN", "program": "our DFT code", "run_in": "r²SCAN", "as_run": ["Our DFT code strained the relaxed crystal, in r²SCAN."], "in_general": "The cell is strained slightly along each independent direction, its atoms are relaxed, and the elastic constants are read from the stresses, in the ground state's own method and magnetic order. The moduli are Hill's means for a dense polycrystal at 0 K. They say how a perfect crystal gives at first, and nothing of when it yields or breaks. Our DFT code, VASP or ABINIT gives the forces and stresses, and our own scripts fit the constants to them. Outside our DFT code they also relax the atoms, and they correct VASP's stress for its cutoff."}, "notes": ["Our DFT code strained the relaxed crystal, in r²SCAN."], "values": {"bulk_modulus_in_GPa": 86, "shear_modulus_in_GPa": 46, "Young's_modulus_in_GPa": 116}, "structure": {"cell": {"a": 4.008}, "sites": [["K", "1a", 0, 0, 0], ["Ni", "1b", 0.5, 0.5, 0.5], ["F", "3c", 0, 0.5, 0.5]], "relaxed_in": "r²SCAN", "starting_structure": "a measured one from the Crystallography Open Database"}, "notes_on_the_results": {"notes": ["Elastic constants in GPa (atoms relaxed under strains of about 1%): C₁₁ = 165, C₁₂ = 46.7, C₄₄ = 38.5.", "A polycrystal, by Hill's mean: bulk modulus 86.0 GPa, shear modulus 45.6 GPa, Young's modulus 116 GPa, Poisson's ratio 0.27."]}, "run_times": {"this_calculation": ["Our DFT code, r²SCAN relaxation in a fixed cell for the elastic constants, 2 runs (10 atoms, 5×5×5 k-mesh, spin-polarised, 1 step): 5 to 6 s each on 16 vCPUs (AMD EPYC).", "Our DFT code, r²SCAN relaxation in a fixed cell for the elastic constants (10 atoms, 5×5×5 k-mesh, spin-polarised, 1 step): 10 s on 4 vCPUs (Intel Xeon).", "Together these used 3.6 vCPU-minutes."]}}